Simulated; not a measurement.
{"material": "K₀.₅Ag₀.₅Ta₀.₂₅Nb₀.₇₅O₃/Sr₀.₅Pb₀.₅ZrO₃ on CaZr₀.₅Hf₀.₅O₃(001)", "family": "junctions of perovskite oxides", "design": {"substrate": "CaZr0.5Hf0.5O3", "face": "001", "first": "K0.5Ag0.5Ta0.25Nb0.75O3", "second": "Sr0.5Pb0.5ZrO3"}, "junction": "K₀.₅Ag₀.₅Ta₀.₂₅Nb₀.₇₅O₃/Sr₀.₅Pb₀.₅ZrO₃ on CaZr₀.₅Hf₀.₅O₃(001)", "structure": "perovskite", "substrate": "CaZr₀.₅Hf₀.₅O₃", "face": "(001)", "method": {"program": "dft", "version": "0.2.0 for most permittivities and relaxations of superlattices", "settings": "PAW at 520 eV. Each layer is relaxed in r²SCAN as a strained bulk crystal. Its band edges are those of a dielectric-dependent hybrid, which is PBE0 with its share of exact exchange set once to the inverse of the layer's electronic permittivity in r²SCAN. r²SCAN adds the shifts from a finer k-mesh and from spin–orbit coupling. The potentials at the atoms of an r²SCAN superlattice line up the two layers, whose middles are held while the interfaces relax, and the barriers are the mean of its two interfaces'."}, "check_against_measurements": {"summary": "The barrier for holes was compared with five measured junctions (Schafranek et al., 2011; Treske et al., 2015; Baniecki et al., 2017; Kim et al., 2019; Hoffmann et al., 2026), which are too few for a verdict. Two of the five are photoemission values that their authors think 0.3 and 0.4 eV too small, and two more junctions were left out since laboratories disagree. Its mean error was 0.58 eV in a value, more than the measured values' mean size of 0.34 eV, and 0.43 eV in a change between two junctions, which beats predicting no change (0.73 eV) only through one of the five. Two barriers calculated as 1.1 eV were measured as 0.16 and 0.30 eV, and one calculated as −0.54 eV as 0.15 eV. HSE06, which hadn't been chosen beforehand, did better on the same five, with 0.37 eV in a value and 0.16 eV in a change. The barrier for electrons did worse than predicting no change, with a mean error of 1.2 eV on six junctions, whose values were derived from valence offsets and gaps, or from tunnelling fits that their authors call underestimates (Kim et al., 2017 and 2019; Cho et al., 2021). Alloys and the gaps are unchecked.", "properties": {"barrier for holes": {"bar": "missed, with too few cases, an error in a change of 0.43 eV, against a bar of 0.35 and 0.73 for predicting no change, and an error in a value of 0.58 eV, against a bar of 0.17", "least_change_taken_as_resolved": "0.75 eV"}}, "failed": {"barrier for electrons": "an error in a change of 0.83 eV, against a bar of 0.13 and 0.27 for predicting no change"}}, "warnings": "An alloy is one small ordered cell, the interfaces are undoped, and the atoms don't vibrate. Whether a layer could be grown, or would relax its strain, separate or take another structure, is untested. Each bulk layer keeps a centre of inversion, so a ferroelectric is calculated unpolarised. The superlattice's free planes can polarise. In five junctions with a titanate, barring their moves in the plane changed the r²SCAN line-up by up to 0.05 eV. Relaxed in the DFT code's r²SCAN, eleven alloys' lattice constants lay from 0.1% below to 0.8% above the interpolated ones, so an alloy's strains can be out by that much. Two B cations in equal amounts are in rock-salt order, whose gap may be far from a random alloy's. The layers share an AO plane at one interface and a BO₂ plane at the other, and the barriers are the mean of the two. Those planes leave no charge even where the cations' valences differ, so any electron gas is left out.", "definitions": "The barrier for electrons is the second layer's conduction edge less the first's, and that for holes is the first's valence edge less the second's. Of the four methods, the last is the result, and the only one that the check against measurements speaks of. The substrate only sets the lattice in the plane. Strain is positive under tension, against a lattice that in an alloy is interpolated linearly between calculated ones.", "barriers_from_the_first_layer_into_the_second_eV": {"r²SCAN": {"electrons": 1.866, "holes": -0.584}, "HSE06": {"electrons": 1.96, "holes": -0.846}, "dielectric-dependent hybrid": {"electrons": 1.994, "holes": -0.624}, "that hybrid with spin–orbit coupling": {"electrons": 1.869, "holes": -0.62}}, "calculated_alignment": "staggered (type II)", "layers": [{"material": "K₀.₅Ag₀.₅Ta₀.₂₅Nb₀.₇₅O₃", "is_an_ordered_model_of_an_alloy": true, "strains_along_the_cell_vectors_in_the_plane_percent": [0.96, 0.96], "principal_strains_in_the_plane_percent": [0.96, 0.96], "strain_along_the_growth_percent": 0.17, "mean_bonds_A": {"Ta–O": 1.993, "Nb–O": 1.995}, "mean_B_O_B_angles_degrees": {"in the plane": 179.9, "across the plane": 179.9}, "electronic_permittivity_r2scan": 6.0, "share_of_exact_exchange": 0.167, "orbitals_of_the_edges_r2scan": {"valence": {"O 2p": 0.841, "Ag 4d": 0.158}, "conduction": {"Nb 4d": 0.988, "Ag 4d": 0.012}}, "gap_eV": {"r²SCAN": 1.868, "HSE06": 2.764, "dielectric-dependent hybrid": 2.816, "that hybrid with spin–orbit coupling": 2.795}, "structure_before_relaxing_A": {"symbols": ["O", "O", "O", "O", "O", "O", "O", "O", "O", "O", "O", "O", "Ta", "Nb", "Nb", "Nb", "K", "Ag", "K", "Ag"], "cell": [[5.656, 0.0, 0.0], [0.0, 5.656, 0.0], [0.0, 0.0, 7.876532]], "positions": [[1.2726, 1.5554, -0.196924], [4.1006, 1.2726, 0.196924], [1.5554, 4.3834, -0.196924], [4.3834, 4.1006, 0.196924], [0.282785, 0.0, 1.969133], [2.545215, 2.828, 1.969133], [1.2726, 1.5554, 4.13519], [4.1006, 1.2726, 3.741342], [1.5554, 4.3834, 4.13519], [4.3834, 4.1006, 3.741342], [-0.282785, 0.0, 5.907399], [3.110785, 2.828, 5.907399], [0.0, 0.0, 0.0], [2.828, 2.828, 0.0], [0.0, 0.0, 3.938266], [2.828, 2.828, 3.938266], [2.828, 0.0, 1.969133], [0.0, 2.828, 1.969133], [2.828, 0.0, 5.907399], [0.0, 2.828, 5.907399]]}, "structure_after_relaxing_A": {"symbols": ["O", "O", "O", "O", "O", "O", "O", "O", "O", "O", "O", "O", "Ta", "Nb", "Nb", "Nb", "K", "Ag", "K", "Ag"], "cell": [[5.656, 0.0, 0.0], [0.0, 5.656, 0.0], [0.000132, -5.1e-05, 7.935142]], "positions": [[1.412485, 1.412825, 7.933483], [4.243519, 1.412749, 0.001312], [1.412613, 4.243199, 7.93383], [4.243647, 4.243124, 0.00166], [0.00184, 0.000309, 1.983277], [2.825508, 2.827765, 1.983301], [1.413415, 1.414784, 3.969256], [4.242646, 1.414713, 3.966245], [1.413487, 4.241235, 3.968897], [4.242717, 4.241164, 3.965887], [5.654293, -0.000361, 5.951865], [2.830624, 2.828184, 5.951841], [-0.0, 0.0, -0.0], [2.828, 2.828, -0.0], [6.6e-05, -2.6e-05, 3.967571], [2.828066, 2.827974, 3.967571], [2.827978, -1.9e-05, 1.987189], [-6.1e-05, 2.827924, 1.988635], [2.828154, -3.3e-05, 5.947953], [0.000194, 2.828024, 5.946507]]}}, {"material": "Sr₀.₅Pb₀.₅ZrO₃", "is_an_ordered_model_of_an_alloy": true, "strains_along_the_cell_vectors_in_the_plane_percent": [-2.97, -2.97], "principal_strains_in_the_plane_percent": [-2.97, -2.97], "strain_along_the_growth_percent": 2.72, "mean_bonds_A": {"Zr–O": 2.087}, "mean_B_O_B_angles_degrees": {"in the plane": 152.1, "across the plane": 163.0}, "electronic_permittivity_r2scan": 5.07, "share_of_exact_exchange": 0.197, "orbitals_of_the_edges_r2scan": {"valence": {"O 2p": 0.741, "Pb 6s": 0.249}, "conduction": {"O 2p": 0.014, "Zr 4d": 0.958, "Pb 6p": 0.023}}, "gap_eV": {"r²SCAN": 3.15, "HSE06": 3.878, "dielectric-dependent hybrid": 4.186, "that hybrid with spin–orbit coupling": 4.045}, "structure_before_relaxing_A": {"symbols": ["O", "O", "O", "O", "O", "O", "O", "O", "O", "O", "O", "O", "Zr", "Zr", "Zr", "Zr", "Sr", "Pb", "Sr", "Pb"], "cell": [[5.656, 0.0, 0.0], [0.0, 5.656, 0.0], [0.0, 0.0, 8.393365]], "positions": [[1.2726, 1.5554, -0.209846], [4.1006, 1.2726, 0.209846], [1.5554, 4.3834, -0.209846], [4.3834, 4.1006, 0.209846], [0.282785, 0.0, 2.098341], [2.545215, 2.828, 2.098341], [1.2726, 1.5554, 4.406528], [4.1006, 1.2726, 3.986837], [1.5554, 4.3834, 4.406528], [4.3834, 4.1006, 3.986837], [-0.282785, 0.0, 6.295024], [3.110785, 2.828, 6.295024], [0.0, 0.0, 0.0], [2.828, 2.828, 0.0], [0.0, 0.0, 4.196682], [2.828, 2.828, 4.196682], [2.828, 0.0, 2.098341], [0.0, 2.828, 2.098341], [2.828, 0.0, 6.295024], [0.0, 2.828, 6.295024]]}, "structure_after_relaxing_A": {"symbols": ["O", "O", "O", "O", "O", "O", "O", "O", "O", "O", "O", "O", "Zr", "Zr", "Zr", "Zr", "Sr", "Pb", "Sr", "Pb"], "cell": [[5.656, 0.0, 0.0], [0.0, 5.656, 0.0], [0.0, 0.0, 8.467186]], "positions": [[1.12846, 1.700646, 8.174748], [3.912631, 1.08721, 0.175048], [1.743369, 4.56879, 8.292138], [4.52754, 3.955354, 0.292438], [0.298624, 0.091938, 2.116797], [2.509904, 2.846716, 2.116797], [1.12846, 1.700646, 4.526032], [3.912631, 1.08721, 4.058545], [1.743369, 4.56879, 4.408641], [4.52754, 3.955354, 3.941155], [5.357376, -0.091938, 6.35039], [3.146096, 2.809284, 6.35039], [0.0, 0.0, 0.0], [2.828, 2.828, 0.0], [0.0, 0.0, 4.233593], [2.828, 2.828, 4.233593], [2.857133, -0.134626, 2.116797], [0.030956, 2.720579, 2.116797], [2.798867, 0.134626, 6.35039], [-0.030956, 2.935421, 6.35039]]}}], "superlattice": {"thicknesses_A": {"K₀.₅Ag₀.₅Ta₀.₂₅Nb₀.₇₅O₃": 21.8, "Sr₀.₅Pb₀.₅ZrO₃": 27.5}, "atoms_held": [1, 3, 6, 8, 11, 14, 17, 20, 23, 26, 29, 31, 34, 36, 39, 42, 45, 48, 51, 53, 56, 59, 63, 66, 70, 73, 76, 79, 82, 85, 89, 92, 95, 98, 102, 105, 108, 111, 115, 118], "structure_before_relaxing_A": {"symbols": ["O", "O", "O", "O", "O", "O", "O", "O", "O", "O", "O", "O", "O", "O", "O", "O", "O", "O", "O", "O", "O", "O", "O", "O", "O", "O", "O", "O", "O", "O", "O", "O", "O", "Ta", "Ta", "Ta", "Nb", "Nb", "Nb", "Nb", "Nb", "Nb", "Nb", "Nb", "K", "K", "K", "Ag", "Ag", "Ag", "K", "K", "Ag", "Ag", "Ag", "O", "O", "O", "O", "O", "O", "O", "O", "O", "O", "O", "O", "O", "O", "O", "O", "O", "O", "O", "O", "O", "O", "O", "O", "O", "O", "O", "O", "O", "O", "O", "O", "O", "O", "O", "O", "O", "O", "O", "Zr", "Zr", "Zr", "Zr", "Zr", "Zr", "Zr", "Zr", "Zr", "Zr", "Zr", "Zr", "Zr", "Sr", "Sr", "Sr", "Pb", "Pb", "Pb", "Sr", "Sr", "Sr", "Sr", "Pb", "Pb", "Pb"], "cell": [[5.656, 0.0, 0.0], [0.0, 5.656, 0.0], [0.000363, -0.00014, 49.339995]], "positions": [[1.412716, 1.412736, 49.338336], [1.412485, 1.412825, 7.933483], [1.412617, 1.412774, 15.868625], [4.243651, 1.412698, 7.936454], [4.243783, 1.412647, 15.871596], [1.412844, 4.24311, 49.338683], [1.412613, 4.243199, 7.93383], [1.412745, 4.243148, 15.868972], [4.243779, 4.243073, 7.936802], [4.243911, 4.243022, 15.871944], [0.00184, 0.000309, 1.983277], [0.001972, 0.000258, 9.918419], [0.002104, 0.000207, 17.853561], [2.825508, 2.827765, 1.983301], [2.82564, 2.827714, 9.918443], [2.825772, 2.827663, 17.853585], [1.413415, 1.414784, 3.969256], [1.413547, 1.414733, 11.904398], [1.413679, 1.414682, 19.83954], [4.242646, 1.414713, 3.966245], [4.242778, 1.414662, 11.901387], [4.24291, 1.414611, 19.836529], [1.413487, 4.241235, 3.968897], [1.413619, 4.241184, 11.904039], [1.413751, 4.241133, 19.839181], [4.242717, 4.241164, 3.965887], [4.242849, 4.241113, 11.901029], [4.242981, 4.241062, 19.836171], [5.654293, 5.655639, 5.951865], [5.654425, 5.655588, 13.887007], [2.830624, 2.828184, 5.951841], [2.830756, 2.828133, 13.886983], [2.830888, 2.828082, 21.822125], [-0.0, 0.0, -0.0], [0.000132, 5.655949, 7.935142], [0.000264, 5.655898, 15.870284], [2.828132, 2.827949, 7.935142], [2.828264, 2.827898, 15.870284], [6.6e-05, 5.655974, 3.967571], [0.000198, 5.655923, 11.902713], [0.00033, 5.655872, 19.837855], [2.828066, 2.827974, 3.967571], [2.828198, 2.827923, 11.902713], [2.82833, 2.827872, 19.837855], [2.827978, 5.655981, 1.987189], [2.82811, 5.65593, 9.922331], [2.828242, 5.655879, 17.857473], [5.655939, 2.827924, 1.988635], [5.656071, 2.827873, 9.923777], [0.000203, 2.827822, 17.858919], [2.828154, 5.655967, 5.947953], [2.828286, 5.655916, 13.883095], [0.000194, 2.828024, 5.946507], [0.000326, 2.827973, 13.881649], [0.000458, 2.827922, 21.816791], [1.128823, 1.700506, 23.645999], [1.128823, 1.700506, 32.113185], [1.128823, 1.700506, 40.580371], [3.912994, 1.08707, 24.113485], [3.912994, 1.08707, 32.580671], [3.912994, 1.08707, 41.047857], [3.912631, 1.08721, 0.175048], [1.743732, 4.56865, 23.763389], [1.743732, 4.56865, 32.230575], [1.743732, 4.56865, 40.697761], [4.527903, 3.955214, 24.230875], [4.527903, 3.955214, 32.698061], [4.527903, 3.955214, 41.165247], [4.52754, 3.955354, 0.292438], [0.298987, 0.091798, 26.055234], [0.298987, 0.091798, 34.52242], [0.298987, 0.091798, 42.989606], [2.510267, 2.846576, 26.055234], [2.510267, 2.846576, 34.52242], [2.510267, 2.846576, 42.989606], [1.128823, 1.700506, 28.464469], [1.128823, 1.700506, 36.931655], [1.128823, 1.700506, 45.398841], [3.912994, 1.08707, 27.996982], [3.912994, 1.08707, 36.464168], [3.912994, 1.08707, 44.931354], [1.743732, 4.56865, 28.347078], [1.743732, 4.56865, 36.814264], [1.743732, 4.56865, 45.28145], [4.527903, 3.955214, 27.879592], [4.527903, 3.955214, 36.346778], [4.527903, 3.955214, 44.813964], [5.357739, 5.563922, 21.821641], [5.357739, 5.563922, 30.288827], [5.357739, 5.563922, 38.756013], [5.357739, 5.563922, 47.223199], [3.146459, 2.809144, 30.288827], [3.146459, 2.809144, 38.756013], [3.146459, 2.809144, 47.223199], [0.000363, 5.65586, 23.938437], [0.000363, 5.65586, 32.405623], [0.000363, 5.65586, 40.872809], [2.828363, 2.82786, 23.938437], [2.828363, 2.82786, 32.405623], [2.828363, 2.82786, 40.872809], [2.828, 2.828, -0.0], [0.000363, 5.65586, 28.17203], [0.000363, 5.65586, 36.639216], [0.000363, 5.65586, 45.106402], [2.828363, 2.82786, 28.17203], [2.828363, 2.82786, 36.639216], [2.828363, 2.82786, 45.106402], [2.857496, 5.521234, 26.055234], [2.857496, 5.521234, 34.52242], [2.857496, 5.521234, 42.989606], [0.031319, 2.720439, 26.055234], [0.031319, 2.720439, 34.52242], [0.031319, 2.720439, 42.989606], [2.79923, 0.134486, 21.821641], [2.79923, 0.134486, 30.288827], [2.79923, 0.134486, 38.756013], [2.79923, 0.134486, 47.223199], [5.625407, 2.935281, 30.288827], [5.625407, 2.935281, 38.756013], [5.625407, 2.935281, 47.223199]]}, "structure_after_relaxing_A": {"symbols": ["O", "O", "O", "O", "O", "O", "O", "O", "O", "O", "O", "O", "O", "O", "O", "O", "O", "O", "O", "O", "O", "O", "O", "O", "O", "O", "O", "O", "O", "O", "O", "O", "O", "Ta", "Ta", "Ta", "Nb", "Nb", "Nb", "Nb", "Nb", "Nb", "Nb", "Nb", "K", "K", "K", "Ag", "Ag", "Ag", "K", "K", "Ag", "Ag", "Ag", "O", "O", "O", "O", "O", "O", "O", "O", "O", "O", "O", "O", "O", "O", "O", "O", "O", "O", "O", "O", "O", "O", "O", "O", "O", "O", "O", "O", "O", "O", "O", "O", "O", "O", "O", "O", "O", "O", "O", "Zr", "Zr", "Zr", "Zr", "Zr", "Zr", "Zr", "Zr", "Zr", "Zr", "Zr", "Zr", "Zr", "Sr", "Sr", "Sr", "Pb", "Pb", "Pb", "Sr", "Sr", "Sr", "Sr", "Pb", "Pb", "Pb"], "cell": [[5.656, 0.0, 0.0], [0.0, 5.656, 0.0], [0.000363, -0.00014, 49.339995]], "positions": [[1.295341, 1.456725, 49.004952], [1.412485, 1.412825, 7.933483], [1.379274, 1.429902, 15.798088], [4.243651, 1.412698, 7.936454], [4.210157, 1.403046, 15.888065], [1.587998, 4.443482, 49.106995], [1.412613, 4.243199, 7.93383], [1.397948, 4.257628, 15.861465], [4.243779, 4.243073, 7.936802], [4.228211, 4.239362, 15.934677], [0.107043, 0.151002, 1.943298], [0.001972, 0.000258, 9.918419], [0.088505, 0.086257, 17.868468], [2.59463, 2.767664, 2.044362], [2.82564, 2.827714, 9.918443], [2.662124, 2.754652, 17.850312], [1.322652, 1.488465, 4.095981], [1.413547, 1.414733, 11.904398], [1.333574, 1.468527, 20.075756], [4.163116, 1.367391, 3.94863], [4.242778, 1.414662, 11.901387], [4.098739, 1.212393, 19.854198], [1.436586, 4.331769, 3.982267], [1.413619, 4.241184, 11.904039], [1.63595, 4.379398, 19.935661], [4.2733, 4.207176, 3.870352], [4.242849, 4.241113, 11.901029], [4.42961, 4.04891, 19.570203], [5.613114, 5.624903, 5.956481], [5.654425, 5.655588, 13.887007], [2.828789, 2.859757, 5.952091], [2.830756, 2.828133, 13.886983], [3.126791, 2.924911, 21.781015], [0.008723, 0.007387, -0.005279], [0.000132, 5.655949, 7.935142], [0.105903, 5.669377, 15.87362], [2.828132, 2.827949, 7.935142], [2.935533, 2.82486, 15.877452], [0.150615, 5.68763, 3.984335], [0.000198, 5.655923, 11.902713], [-0.00177, 5.791613, 19.863646], [2.984645, 2.827992, 3.958091], [2.828198, 2.827923, 11.902713], [2.9054, 2.975736, 19.839742], [2.884068, 5.637619, 1.98699], [2.82811, 5.65593, 9.922331], [2.856121, 5.67772, 17.824423], [5.749913, 2.853456, 1.984437], [5.656071, 2.827873, 9.923777], [0.121917, 2.883813, 17.831372], [2.865086, 5.659391, 5.962928], [2.828286, 5.655916, 13.883095], [0.078443, 2.858171, 5.982976], [0.000326, 2.827973, 13.881649], [-0.005833, 2.94425, 21.949516], [1.147422, 1.694382, 23.520975], [1.128823, 1.700506, 32.113185], [1.130773, 1.69875, 40.584956], [3.927838, 1.109729, 24.026825], [3.912994, 1.08707, 32.580671], [3.908526, 1.077549, 41.030152], [4.115185, 1.158986, -0.13471], [1.767861, 4.60325, 23.848256], [1.743732, 4.56865, 32.230575], [1.746564, 4.56849, 40.718669], [4.473974, 4.025211, 24.301953], [4.527903, 3.955214, 32.698061], [4.538159, 3.946624, 41.16104], [4.540594, 4.026413, 0.172948], [0.289135, 0.148728, 26.032739], [0.298987, 0.091798, 34.52242], [0.264395, 0.101632, 42.997423], [2.525262, 2.770749, 26.032941], [2.510267, 2.846576, 34.52242], [2.546638, 2.811888, 42.990789], [1.135355, 1.701231, 28.472398], [1.128823, 1.700506, 36.931655], [1.139972, 1.685016, 45.403696], [3.920854, 1.089118, 28.013406], [3.912994, 1.08707, 36.464168], [3.915532, 1.063491, 44.998759], [1.750131, 4.570852, 28.30125], [1.743732, 4.56865, 36.814264], [1.765544, 4.572675, 45.204794], [4.5294, 3.962682, 27.843613], [4.527903, 3.955214, 36.346778], [4.56598, 3.919669, 44.861264], [5.438311, 5.401937, 21.772118], [5.369599, 5.554071, 30.280478], [5.357739, 5.563922, 38.756013], [5.443698, 5.464033, 47.256505], [3.142484, 2.825601, 30.280811], [3.146459, 2.809144, 38.756013], [3.10507, 2.919945, 47.210357], [0.018194, 5.656167, 23.929613], [0.000363, 5.65586, 32.405623], [-0.002166, 5.657524, 40.870919], [2.822745, 2.840355, 23.9197], [2.828363, 2.82786, 32.405623], [2.834488, 2.826475, 40.874518], [2.841796, 2.837831, -0.009152], [0.008216, 5.66311, 28.15954], [0.000363, 5.65586, 36.639216], [0.01263, 5.647271, 45.11129], [2.830781, 2.824957, 28.153331], [2.828363, 2.82786, 36.639216], [2.828956, 2.820326, 45.115076], [2.88697, 5.53769, 26.029527], [2.857496, 5.521234, 34.52242], [2.857095, 5.537605, 42.995542], [0.022259, 2.744348, 26.027112], [0.031319, 2.720439, 34.52242], [0.045855, 2.730798, 43.000012], [2.796893, 0.142378, 21.884089], [2.798984, 0.128632, 30.275949], [2.79923, 0.134486, 38.756013], [2.793379, 0.083134, 47.214148], [5.624192, 2.932298, 30.285066], [5.625407, 2.935281, 38.756013], [5.589968, 2.942289, 47.255266]]}}, "run_times": ["r²SCAN relaxation of a strained layer in the DFT code, 4 runs (20 atoms): 55 to 108 s each on 16 vCPUs (Intel Xeon).", "r²SCAN bands and permittivity of a strained layer in the DFT code, 2 runs (20 atoms): 158 to 170 s each on 16 vCPUs (Intel Xeon).", "r²SCAN, HSE06, dielectric-dependent hybrid and spin–orbit levels of a strained layer in the DFT code, 2 runs (20 atoms): 320 to 447 s each on 16 vCPUs (Intel Xeon).", "r²SCAN relaxation of the superlattice (120 atoms): 489 s on 16 vCPUs (Intel Xeon)."]}